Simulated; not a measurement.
{"formula": "LaCuTeS", "space_group": "P2_1/c", "property": "point defect", "of": {"defect": "F on Te's site"}, "method": {"name": "r²SCAN supercell at one k-point, searched from several starting structures in PBEsol, corrected for its size, and set against HSE06's band edges", "program": "VASP 6.6.1, with our DFT code for the band edges and the permittivity, and pydefect 0.10.1 for the correction", "known_error": "Twenty donors' levels were 0.15 eV from measured ones on average, but the seven deeper than 0.1 eV were 0.4 off and the worst 1.4; formation energies were 0.5 eV off for Schottky and Frenkel pairs, nearly all in halides, and a like calculation of neutral oxygen vacancies was 0.8 eV off."}, "notes": ["Charges from +1 to −1 were calculated, in a supercell of 48 atoms whose images lie 10.2 Å apart. There, at one mean-value k-point, away from Γ, VASP relaxed twelve defect structures with PBEsol, and then, with r²SCAN, the best at each charge that the defect held. A relaxation stops, often at its first step in the second functional, once it is predicted to gain under 4 meV more in the first or 8 meV in the second, and that gain is counted. One that runs out of steps may have up to 50 meV left. The size correction (after Kumagai and Oba) uses a static permittivity of 20 to 26 by axis.", "F₂ is taken as no richer than at 1000 K and 1 bar, and all else is at 0 K.", "Only the nearest neighbours are listed, so longer bonds may be left out.", "The remaining notes are on the crystal's structure and ground state.", "r²SCAN puts Cu's and Ag's filled d levels too high, so such a compound's gap is typically 0.6 to 1.1 eV too narrow, and can close.", "With spin–orbit coupling a gap in r²SCAN is usually too narrow, so it needn't be nearer the real one than the gap without."], "caution": "Some of these results are doubtful; see the notes after them.", "structure": {"cell": {"a": 6.514, "b": 7.792, "c": 7.512, "beta": 94.69}, "sites": [["La", "4e", 0.1428, 0.0292, 0.2765], ["Cu", "4e", 0.4289, 0.6541, 0.4564], ["Te", "4e", 0.3805, 0.1088, 0.7228], ["S", "4e", 0.0948, 0.7277, 0.4999]], "relaxed_in": "r²SCAN", "starting_structure": "a measured one from the Crystallography Open Database"}, "values": {"host_band_gap_eV": 1.07, "stable_charges": [1, 0], "transition_levels": [{"charges": "+1/0", "above_valence_band_eV": 1.05, "below_conduction_band_eV": 0.01, "kind": "shallow donor"}], "formation_energy_with_fermi_level_at_valence_band_top_eV": {"+1": 1.75, "0": 2.8, "-1": 4.04}, "formation_energy_with_fermi_level_in_mid_gap_eV": 2.28, "growth_for_these_energies": {"favours_the_defect": "most", "chemical_potentials_from_elements_at_0_K_eV": {"F": -4.58, "Te": -0.22}, "in_equilibrium_with": ["elemental Cu", "solid LaSF from the Materials Project"]}}, "ground_state": {"method": "r²SCAN", "program": "our DFT code", "energy_above_hull_meV_per_atom": 0, "magnetic_order": "none"}, "notes_on_the_results": {"notes": ["Aligned by the mean electrostatic potential, HSE06's valence-band top lies 0.37 eV below r²SCAN's, and its conduction-band bottom level with r²SCAN's, whose gap is 0.69 eV with the supercell's settings. These values leave out spin–orbit coupling, which narrows the ground state's gap by 0.14 eV. Unless it is said below, a deep level stays put while those edges move, so its depth changes by that edge's shift.", "The level (+1/0) is shallow: no deeper state of its electron was found by a search that began in PBEsol, and a hydrogen-like model with a calculated band mass of 0.43 free-electron masses binds it by roughly 0.012 eV. No negative state was found to be stable in the gap (though the crossing (+1/−1) lies only 0.08 eV inside the conduction band).", "At a charge of +1, it has 1 Cu at 2.23 Å and 1 La at 2.27 Å, where Te had 3 Cu at 2.64 to 2.70 Å and 4 La at 3.26 to 3.63 Å (of which 3 La are now 3.60 to 4.54 Å away and 2 Cu are now 3.69 to 4.49 Å away), and lies 0.9 Å off the site, and one Cu atom has moved 1.4 Å away from the defect's site.", "At a charge of −1 it or the atoms near it can rearrange, but the best such structure that was found misses being stable by 0.17 eV where it comes nearest: it has 3 La at 2.39 to 3.39 Å and 1 S at 2.78 Å, where Te had 3 Cu at 2.64 to 2.70 Å and 4 La at 3.26 to 3.63 Å (of which 1 La is now 4.28 Å away and 3 Cu are now 3.15 to 3.82 Å away), and lies 1.5 Å off the site.", "Much of the conduction-band bottom lies on La, whose 4f levels r²SCAN misplaces, so the defect's levels are less sure than usual."]}, "run_times": {"this_property": ["Our DFT code, r²SCAN single point (16 atoms, 24 k-points): 17 s on 4 vCPUs (AMD EPYC).", "Our DFT code, HSE06 single point, 2 runs (16 atoms, 48 k-points): 2.9 min each on 32 vCPUs (AMD EPYC).", "Our DFT code, r²SCAN single point with band energies (16 atoms, 54 k-points, bands at 4 k-points): 23 s on 4 vCPUs (AMD EPYC).", "Our DFT code, r²SCAN DFPT Γ-point phonons, permittivity and Born charges with their ground state (16 atoms, 112 k-points, further k-points of its own for the field's response): 10 min on 16 vCPUs (AMD EPYC).", "pydefect, finite-size charge corrections, 10 runs: 2 to 3 s each on 4 vCPUs (AMD EPYC), summing to 29 s.", "Its runs, timed or not, include those on the perfect crystal, and any on an element, but not those behind its hull of competing phases."]}}